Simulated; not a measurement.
{"material": "amorphous SiO₂/largely crystalline HfO₂ with an oxide layer of 75% V and 25% Ge", "family": "dipole layers between amorphous silica and largely crystalline hafnia", "design": {"dopant": "Ge", "codopant": "V", "share": 75}, "added_cations_1e14_per_cm2": {"Ge": 1.81, "V": 5.44}, "method": "Learned potentials made this structure. NEP89 quenched the two films, and PET-MAD relaxed them, and then, with every mass set to 25 u, melted the middle of the stack at 5000 K, held it at 3200 K for 4.5 ps, cooled it to 1400 K in 9 ps and then to 100 K, and relaxed it. r²SCAN at 500 eV (PAW, Γ point, dipole correction) then relaxed it for up to 12 steps, towards 0.12 eV/Å. Atoms tagged 0 stayed where the potentials put them, and those tagged 2 moved as one body. The undoped stacks' and crystalline oxides' values were calculated beforehand in the DFT code, with the same PAW files. A threshold shift is the vacuum step of a blank, which is the same stack with a layer of HfO₂, less this stack's.", "check_against_measurements": "This method missed its check: for six elements, differences between mean shifts were 0.32 V off, where 0.25 was allowed and predicting no change gives 0.44. That supports a large change's direction, and not its size. The other quantities are unchecked. No measured shift was compared for Ge. No measured shift was compared for V.", "limits": "There is no silicon channel, gate metal or fixed charge, and the layer was put at the interface by hand. The potentials have no explicit long-range electrostatics. PET-MAD's energies favour large dipoles more than r²SCAN's do, so it probably exaggerates differences between layers. The slab's free faces can set its gap. The melt's height is fixed by an assumed volume for each oxide, which the added thickness mostly repeats.", "note": "This is one small glass. Its step scatters from glass to glass by 0.6 to 1.2 V, depending on the layer, so only the mean of many is a prediction. A state's shares are as the DFT code divides it among the atoms, and another division would give other shares.", "zero_of_the_shifts": "The blank only adds HfO₂ to HfO₂, which should shift nothing, yet its vacuum step lies 0.26 ± 0.05 V from that of the stack with no layer, for an unknown cause. So the zero of these shifts is unsure by about that much, and those from the blank were mostly more negative than the measured ones.", "threshold_shift_of_all_cells_V": {"mean": -0.283, "standard_error": 0.065, "cells": 126, "mean_from_the_stack_with_no_layer": -0.012}, "r2SCAN": {"vacuum_step_hafnia_less_silica_eV": -0.92, "slab_gap_eV": 1.82, "highest_filled_state_shares": {"O": 0.91, "Si": 0.0, "Hf": 0.04, "V": 0.05, "Ge": 0.0}, "lowest_empty_state_shares": {"O": 0.24, "Si": 0.02, "Hf": 0.0, "V": 0.74, "Ge": 0.0}, "threshold_shift_V": -0.58, "largest_force_left_eV_per_angstrom": 0.065, "dopants": {"Ge": {"effective_coordination_number": 3.94, "oxygen_bond_angstrom": 1.772, "share_of_its_oxygens_on_Si": 0.25, "share_of_its_oxygens_on_Hf": 0.5}, "V": {"effective_coordination_number": 3.77, "oxygen_bond_angstrom": 1.722, "share_of_its_oxygens_on_Si": 0.22, "share_of_its_oxygens_on_Hf": 0.57}}, "Si_O_Si_bridges": 44, "oxygens_on_one_Si": 8, "O_O_bonds": 0}, "structure_from_the_learned_potentials": {"cell_angstrom": [10.5, 10.5, 30.0], "elements": "O Si O O O O Si O O O Si O O O Si O O Si O Si O Si O O O Si O Si Si O Si Si O O O O Si O O O O O Si O O O O O Si Si Si Si O O O O O O O O Si O O Si Si Si O O Si O Si O O Hf O Hf Hf Hf Hf O Hf O Hf Hf O O Hf O Hf O Hf O Hf O O Hf O O O Hf O Hf O O O O O O O O O O Hf O O O O O O O O O O O Hf Hf Hf O Hf O O Hf O O O O Hf O Hf O Hf O O O O O O O V V O O O O O Ge O V O O O O V V O V O Ge O O O", "tags": "010100001001101001000101011101000010001111011110110101011011111010010011112211221221121212112222111112212221122121222111122212211112121112222121111111111111111111111111111", "positions_angstrom": [[2.121, 7.28, 5.315], [6.334, 8.439, 10.004], [10.264, 1.556, 8.05], [5.203, 5.49, 15.545], [2.691, 8.242, 7.804], [8.355, 8.876, 6.869], [4.831, 10.38, 6.198], [0.05, 10.174, 6.089], [6.456, 1.358, 11.072], [6.27, 8.581, 8.437], [0.687, 0.964, 6.826], [2.155, 8.281, 12.454], [1.497, 2.328, 9.913], [10.127, 7.461, 5.686], [1.224, 7.297, 11.557], [0.096, 8.623, 8.102], [5.405, 4.219, 6.465], [5.254, 5.73, 10.25], [1.073, 3.748, 7.655], [0.381, 2.865, 8.809], [3.674, 9.359, 5.62], [9.458, 3.418, 11.328], [3.021, 3.514, 5.792], [7.934, 8.24, 10.219], [0.8, 4.905, 5.331], [5.413, 4.67, 14.156], [6.862, 5.077, 13.634], [1.896, 1.047, 14.039], [0.868, 6.426, 5.899], [6.463, 5.055, 11.081], [1.425, 3.586, 6.079], [3.498, 0.993, 8.421], [4.831, 1.484, 5.724], [4.603, 10.494, 7.791], [8.39, 9.894, 12.056], [6.742, 6.724, 6.708], [9.913, 8.779, 6.639], [4.023, 2.496, 8.023], [3.793, 0.899, 10.041], [2.901, 3.333, 12.009], [6.993, 0.929, 13.584], [8.834, 4.781, 11.885], [6.857, 8.356, 6.951], [3.779, 5.279, 10.652], [1.689, 5.804, 12.082], [9.703, 3.544, 9.703], [5.416, 7.27, 10.584], [1.055, 6.288, 7.517], [3.076, 4.935, 12.05], [7.491, 5.578, 12.245], [1.317, 7.613, 8.407], [8.637, 8.315, 11.68], [0.813, 2.128, 5.676], [10.178, 7.798, 11.726], [2.126, 0.716, 7.569], [4.494, 0.683, 12.603], [1.686, 1.095, 12.424], [6.137, 9.443, 5.955], [8.743, 2.038, 11.758], [1.524, 7.356, 9.972], [5.025, 0.561, 11.062], [0.387, 3.326, 12.04], [4.163, 5.176, 13.238], [5.452, 5.758, 7.078], [7.673, 0.887, 12.097], [3.242, 7.932, 6.287], [4.287, 6.706, 6.471], [5.583, 9.604, 10.777], [4.372, 2.923, 6.48], [5.309, 5.519, 8.685], [1.636, 2.455, 11.541], [7.801, 7.156, 12.478], [7.596, 4.689, 21.062], [0.697, 5.595, 19.25], [2.521, 3.469, 22.664], [4.271, 4.883, 23.15], [6.008, 8.711, 20.532], [7.75, 0.511, 19.186], [4.271, 10.13, 23.163], [6.025, 5.995, 22.87], [6.109, 3.18, 20.564], [9.52, 3.465, 22.668], [0.771, 4.88, 23.15], [2.633, 8.757, 20.598], [2.658, 4.95, 19.181], [2.52, 0.743, 22.867], [0.966, 0.729, 19.136], [4.27, 8.756, 24.635], [9.79, 1.318, 16.4], [7.767, 3.508, 24.623], [2.436, 2.349, 16.635], [0.536, 7.817, 14.831], [9.522, 2.214, 24.252], [2.52, 8.717, 22.68], [4.267, 3.511, 24.621], [0.772, 10.129, 23.163], [7.857, 0.394, 16.955], [4.167, 7.47, 20.434], [2.163, 2.383, 18.787], [4.546, 5.849, 19.341], [0.604, 6.153, 17.213], [7.773, 4.881, 23.153], [0.77, 6.315, 24.681], [9.614, 5.289, 14.946], [4.271, 1.072, 24.68], [6.018, 3.471, 22.666], [6.018, 8.718, 22.68], [0.928, 4.668, 21.078], [0.666, 9.757, 20.767], [0.772, 1.071, 24.682], [0.774, 3.509, 24.621], [7.373, 10.132, 21.053], [2.521, 7.462, 24.259], [8.136, 5.003, 17.311], [7.776, 6.315, 24.684], [9.521, 0.738, 22.872], [6.023, 0.743, 22.87], [2.73, 10.11, 19.117], [9.602, 4.177, 19.459], [1.851, 5.514, 14.955], [4.232, 2.152, 20.516], [9.522, 5.993, 22.866], [9.519, 8.714, 22.679], [4.271, 6.316, 24.679], [7.864, 5.526, 19.256], [7.77, 10.128, 23.165], [6.021, 2.219, 24.251], [8.62, 9.076, 19.387], [2.573, 3.4, 20.54], [6.482, 6.974, 19.547], [2.083, 10.04, 14.552], [2.522, 2.219, 24.249], [6.011, 4.486, 19.004], [2.52, 5.995, 22.865], [8.361, 2.773, 15.623], [0.875, 1.924, 14.936], [4.463, 0.765, 18.996], [7.771, 1.07, 24.685], [9.522, 7.461, 24.259], [0.771, 8.756, 24.635], [6.023, 7.464, 24.261], [4.355, 4.627, 21.029], [7.766, 8.755, 24.637], [9.485, 6.771, 19.424], [9.575, 1.205, 18.567], [5.487, 0.362, 15.329], [1.131, 0.815, 17.107], [4.029, 1.441, 17.224], [0.482, 6.222, 15.516], [3.581, 5.898, 16.04], [5.478, 3.069, 14.388], [10.458, 3.386, 16.908], [0.346, 9.127, 18.27], [3.342, 7.495, 15.091], [8.105, 2.153, 20.64], [9.629, 3.026, 20.818], [3.122, 4.288, 16.531], [10.174, 8.515, 19.61], [4.36, 9.925, 21.061], [7.336, 8.812, 15.164], [6.247, 1.829, 19.041], [3.876, 6.606, 17.531], [5.068, 1.381, 14.138], [7.545, 10.368, 15.259], [0.635, 2.086, 20.772], [9.096, 4.138, 16.209], [1.325, 7.33, 20.03], [2.124, 8.365, 14.208], [3.278, 1.777, 14.622], [5.894, 9.819, 18.867], [9.215, 0.141, 14.86]]}, "structure_after_r2SCAN": {"cell_angstrom": [10.5, 10.5, 30.0], "elements": "O Si O O O O Si O O O Si O O O Si O O Si O Si O Si O O O Si O Si Si O Si Si O O O O Si O O O O O Si O O O O O Si Si Si Si O O O O O O O O Si O O Si Si Si O O Si O Si O O Hf O Hf Hf Hf Hf O Hf O Hf Hf O O Hf O Hf O Hf O Hf O O Hf O O O Hf O Hf O O O O O O O O O O Hf O O O O O O O O O O O Hf Hf Hf O Hf O O Hf O O O O Hf O Hf O Hf O O O O O O O V V O O O O O Ge O V O O O O V V O V O Ge O O O", "tags": "010100001001101001000101011101000010001111011110110101011011111010010011112211221221121212112222111112212221122121222111122212211112121112222121111111111111111111111111111", "positions_angstrom": [[2.121, 7.28, 5.315], [6.246, 8.487, 10.008], [10.264, 1.556, 8.05], [4.969, 5.568, 15.552], [2.691, 8.242, 7.804], [8.355, 8.876, 6.869], [4.831, 10.38, 6.198], [0.05, 10.174, 6.089], [6.332, 1.425, 11.106], [6.27, 8.581, 8.437], [0.687, 0.964, 6.826], [2.032, 8.412, 12.462], [1.456, 2.372, 9.952], [10.127, 7.461, 5.686], [1.13, 7.407, 11.561], [0.096, 8.623, 8.102], [5.405, 4.219, 6.465], [5.142, 5.784, 10.236], [1.073, 3.748, 7.655], [0.381, 2.865, 8.809], [3.674, 9.359, 5.62], [9.346, 3.476, 11.298], [3.021, 3.514, 5.792], [7.836, 8.3, 10.27], [0.8, 4.905, 5.331], [5.25, 4.807, 14.148], [6.732, 5.185, 13.679], [1.666, 1.165, 14.087], [0.868, 6.426, 5.899], [6.314, 5.151, 11.142], [1.425, 3.586, 6.079], [3.498, 0.993, 8.421], [4.831, 1.484, 5.724], [4.603, 10.494, 7.791], [8.27, 9.978, 12.108], [6.742, 6.724, 6.708], [9.913, 8.779, 6.639], [4.023, 2.496, 8.023], [3.722, 0.906, 10.037], [2.782, 3.432, 12.052], [6.805, 1.025, 13.605], [8.691, 4.836, 11.839], [6.857, 8.356, 6.951], [3.658, 5.321, 10.604], [1.587, 5.915, 12.087], [9.662, 3.542, 9.678], [5.269, 7.337, 10.529], [1.055, 6.288, 7.517], [2.962, 5.037, 12.026], [7.378, 5.652, 12.279], [1.317, 7.613, 8.407], [8.538, 8.401, 11.724], [0.813, 2.128, 5.676], [10.085, 7.906, 11.716], [2.126, 0.716, 7.569], [4.329, 0.733, 12.606], [1.506, 1.196, 12.466], [6.137, 9.443, 5.955], [8.624, 2.112, 11.782], [1.476, 7.423, 9.985], [4.926, 0.597, 11.092], [0.27, 3.437, 12.026], [4.04, 5.339, 13.2], [5.452, 5.758, 7.078], [7.544, 0.972, 12.15], [3.242, 7.932, 6.287], [4.287, 6.706, 6.471], [5.516, 9.656, 10.794], [4.372, 2.923, 6.48], [5.309, 5.519, 8.685], [1.523, 2.55, 11.578], [7.725, 7.222, 12.519], [7.178, 4.952, 21.099], [0.271, 5.862, 19.294], [2.072, 3.743, 22.714], [3.822, 5.157, 23.2], [5.576, 8.961, 20.587], [7.314, 0.766, 19.242], [3.822, 10.404, 23.213], [5.577, 6.269, 22.92], [5.684, 3.43, 20.619], [9.071, 3.74, 22.718], [0.322, 5.155, 23.2], [2.186, 9.002, 20.66], [2.224, 5.207, 19.224], [2.072, 1.017, 22.917], [0.531, 0.979, 19.214], [3.821, 9.031, 24.685], [9.423, 1.509, 16.456], [7.318, 3.782, 24.673], [2.097, 2.503, 16.691], [0.327, 7.943, 14.78], [9.073, 2.489, 24.302], [2.071, 8.991, 22.73], [3.819, 3.785, 24.671], [0.323, 10.403, 23.213], [7.488, 0.566, 16.988], [3.72, 7.74, 20.429], [1.809, 2.585, 18.85], [4.136, 6.094, 19.393], [0.244, 6.362, 17.228], [7.324, 5.155, 23.203], [0.322, 6.589, 24.731], [9.353, 5.452, 14.955], [3.823, 1.346, 24.73], [5.569, 3.745, 22.716], [5.57, 8.992, 22.73], [0.481, 4.932, 21.117], [0.221, 10.021, 20.834], [0.323, 1.345, 24.732], [0.325, 3.784, 24.671], [6.918, 10.417, 21.108], [2.073, 7.736, 24.309], [7.806, 5.21, 17.324], [7.328, 6.589, 24.734], [9.072, 1.012, 22.922], [5.574, 1.018, 22.92], [2.275, 10.344, 19.188], [9.17, 4.437, 19.493], [1.614, 5.635, 15.03], [3.809, 2.419, 20.603], [9.074, 6.267, 22.916], [9.07, 8.989, 22.728], [3.822, 6.59, 24.729], [7.43, 5.765, 19.273], [7.321, 10.403, 23.215], [5.573, 2.493, 24.3], [8.136, 9.304, 19.496], [2.148, 3.664, 20.586], [6.055, 7.201, 19.633], [1.877, 10.16, 14.606], [2.073, 2.494, 24.299], [5.597, 4.718, 19.039], [2.071, 6.269, 22.915], [8.046, 2.97, 15.654], [0.642, 2.033, 14.982], [4.018, 0.996, 19.1], [7.323, 1.344, 24.735], [9.074, 7.735, 24.309], [0.323, 9.03, 24.685], [5.574, 7.738, 24.311], [3.922, 4.896, 21.074], [7.318, 9.029, 24.687], [9.048, 7.026, 19.424], [9.15, 1.443, 18.608], [5.241, 0.558, 15.37], [0.745, 1.022, 17.194], [3.635, 1.536, 17.259], [0.225, 6.371, 15.531], [3.339, 5.994, 16.052], [5.266, 3.196, 14.306], [10.143, 3.577, 16.935], [-0.143, 9.392, 18.342], [3.129, 7.585, 15.076], [7.679, 2.421, 20.681], [9.193, 3.314, 20.876], [2.874, 4.409, 16.599], [9.706, 8.764, 19.682], [3.917, 10.185, 21.108], [7.038, 8.946, 15.208], [5.8, 2.066, 19.103], [3.591, 6.759, 17.52], [4.804, 1.518, 14.139], [7.253, 10.504, 15.299], [0.196, 2.366, 20.812], [8.784, 4.343, 16.241], [0.864, 7.599, 20.076], [1.93, 8.493, 14.214], [3.054, 1.922, 14.614], [5.458, 10.058, 18.931], [8.942, 0.288, 14.938]]}, "run_times": ["melt and quench of 2 cells with the learned potential PET-MAD, 64 runs (171 atoms): 2,425 to 5,981 s each on 4 vCPUs (AMD EPYC, Intel Xeon).", "r²SCAN relaxation, 128 runs (171 atoms): 120 to 1,253 s each on 16 vCPUs (AMD EPYC, Intel Xeon).", "HSE06 single point, 4 runs (171 atoms): 640 to 1,909 s each on 16 vCPUs (AMD EPYC, Intel Xeon)."]}